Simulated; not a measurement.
{"formula": "AgAu4Zn3", "space_group": "I4/mmm", "property": "Bader charges", "method": {"name": "r²SCAN, with Bader's analysis of the density", "program": "our DFT code", "known_error": "In our tests on over 100 crystals, our DFT code's and VASP's mean charges of an element differed by 0.01 e in the median, and by about 0.3 e at most, in perchlorates, where our DFT code's match a calculation with all the electrons."}, "notes": ["A Bader charge is not an oxidation state: in a salt it's usually smaller, and in an alloy it also counts how the atoms share the space.", "Our own script averages the atoms' charges, and gives any maximum of the density on a bond between two like atoms of a non-metal or metalloid to those atoms.", "Electrons between the atoms, as in an electride, count as an atom's unless the density has a maximum there.", "The values leave out spin–orbit coupling."], "values": {"mean_charges_e": {"Ag": 0.15, "Au": -0.5, "Zn": 0.61}, "mean_basin_volumes_Å3": {"Ag": 15.8, "Au": 19.6, "Zn": 11.5}}, "structure": {"cell": {"a": 4.212, "c": 14.52}, "sites": [["Ag", "2a", 0, 0, 0], ["Au", "8g", 0, 0.5, 0.1317], ["Zn", "2b", 0, 0, 0.5], ["Zn", "4e", 0, 0, 0.2482]], "relaxed_in": "r²SCAN", "starting_structure": "a calculated one from the Alexandria database"}, "ground_state": {"method": "r²SCAN", "program": "our DFT code", "energy_above_hull_meV_per_atom": 16, "magnetic_order": "none"}, "run_times": {"this_property": ["Our DFT code, r²SCAN single point with Bader charges (8 atoms, 800 k-points): 23 s on 4 vCPUs (AMD EPYC)."]}}